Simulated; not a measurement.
{"step": "Rh(Cp)* → Rh(cyclo[CCHCHCHCH])* + H*", "abbreviations": {"Cp": "cyclopentadienyl, C5H5"}, "face": "Rh(100)", "about": "Part of a network of reactions for the thermal atomic layer deposition of Rh on itself. The slab was cut from the crystal at rev-vdW-DF2's lattice (a = 3.811 Å), and is 7.6 Å thick, with its lowest 60% of atoms held. In rev-vdW-DF2 its surface energy is 14% above that of the lowest face that was tried, (111). In rev-vdW-DF2's tests of this slab with Cl, CO and an adatom, a finer k-mesh than the energies' moved an energy of adsorption by up to 0.01 eV (0.6%), a wider cell (where the site was the same) by 0.007 eV (0.4%), and more held layers by 0.02 eV (1.1%), where the percentages are of those energies' mean size.", "method": "Plane-wave PAW DFT in our DFT code. rev-vdW-DF2 made the structures and vibrations, from starts that learned potentials proposed, and r²SCAN+rVV10, optB88-vdW and RPBE are single points on those structures. optB88-vdW is close kin to rev-vdW-DF2, so their agreement shows little, and RPBE has no dispersion, so it binds large fragments too weakly. A star marks what is adsorbed. Each fragment is alone in its cell on a clean face, where a film that grows is crowded and rough. Energies are electronic, with no zero-point energy unless they say so. The slab is Rh80, with its lowest 48 atoms held, in a cell of 1.16 nm² by 25 Å, with a dipole correction. Its k-mesh is 2×2 shifted for structures and 3×3 for energies, which are extrapolated from a Gaussian smearing of 0.2 eV. Each energy had a search for lower electronic states. rev-vdW-DF2's also tested for a magnet, and the other methods have spin only where it found one. Wavenumbers are with the slab held still, so by the reduced mass the stretch of a bond to one of its atoms is too low, by up to about half where that atom is much the lighter. Reactants and products are each at their lowest found, and apart, from runs that aren't among those timed here. Atoms count as bonded within 1.22 times the sum of their covalent radii plus 0.1 Å, and hollows of different stacking aren't told apart.", "search": "The learned potential PET-MAD began 18 scans and 40 guesses with the bonds half made, and refined the lowest, which it also tried at 24 other places. Another learned potential climbed from 32 copies of the lowest tops. DFT tried 2 of the lowest paths, and a lower one may exist. Moves between sites and conformers are taken to be faster than the step. One calculator jumped between all these structures, which is the likely cause of any warning on its trajectory's energy.", "known_errors": ["Against 15 barriers of small molecules on Ru, Rh, Ir and NiAl, derived from measurements (three are those of functionals that match molecular beams, one of them RPBE), the mean absolute error was 0.41 eV (46% of the mean size) in rev-vdW-DF2, 0.50 (55%) in r²SCAN+rVV10, 0.35 (39%) in optB88-vdW and 0.16 (18%) in RPBE. On average rev-vdW-DF2 put the 7 from the gas 0.56 eV (77%) too low, the 5 splittings on the surface 0.29 eV (31%) too low and the 3 recombinations 0.28 eV (22%) too high. In rev-vdW-DF2, 29 differences between them of over 0.2 eV (0.87 on average) were 58% off, and 86% had the right sign. So rev-vdW-DF2 missed our pass mark (0.2 eV and 25%, with differences under 50% off and 85% right in sign). RPBE met it. Trends between faces are barely tested. No measured case had a halogen, a precursor or a large ligand, or was on Mo or a silicide.", "In all 26 whole reactions that were checked against tabulated enthalpies (of metal halides, carbonyls and RuO₄), all four methods put the way from the gaseous precursor to the film too far uphill, by a mean 1.6 to 1.9 eV a molecule (47% to 57% of the mean size). Their spread doesn't show this error, and how it's shared among the steps is unknown.", "A random 162 steps were searched again on PET-MAD alone, about three times as hard and from another seed. In rev-vdW-DF2 its top was over 0.1 eV lower (about 14% of a typical barrier) in 24, and that much higher in 11. Only 10 of the lower ones were converged saddles that lead to the products, and those were at most 0.5 eV lower.", "As a test of the program alone, VASP made r²SCAN+rVV10 single points on the same structures for 1099 steps of smaller fragments without spin. Its barriers differed from our DFT code's by a mean 0.004 eV (0.6% of their mean size), and by at most 0.03."], "outcome": "The top is a saddle that was converged on DFT's forces, with a negative curvature along its mode. DFT relaxations from its two sides gave the structures before and after it. Those could stop at 0.05 eV/Å, so either may be a shelf and no true minimum.", "top_above_the_reactants_eV": {"rev-vdW-DF2": 0.81, "r²SCAN+rVV10": 0.69, "optB88-vdW": 0.97, "RPBE": 1.46, "range": "0.77 eV, 78% of their mean size (0.28 eV without RPBE)"}, "reaction_energy_eV": {"rev-vdW-DF2": -0.11, "r²SCAN+rVV10": -0.31, "optB88-vdW": 0.04, "RPBE": 0.63, "range": "0.94 eV, 345% of their mean size (0.35 eV without RPBE)", "signs": "differ"}, "rates": {"about": "By transition-state theory, at kT/h over the highest in free energy of the top and the two sides, with no tunnelling, diffusion or count of equivalent paths. Where two fragments meet, a constant is per site, and is to be multiplied by both coverages. The adsorbate's atoms vibrate harmonically on a rigid slab, with imaginary modes and those under 50 cm⁻¹ raised to that, which understates the entropy of what is loosely bound.", "°C": [200, 300, 400], "forward": {"rev-vdW-DF2_zero_point_change_to_the_top_eV": -0.23, "rev-vdW-DF2_prefactor_over_the_top_at_300_°C_per_s": "6.9e+11", "log10_rate_constant_per_s": {"rev-vdW-DF2": [5.6, 6.8, 7.6], "r²SCAN+rVV10": [6.9, 7.9, 8.5], "optB88-vdW": [4.0, 5.4, 6.4], "RPBE": [-1.3, 1.1, 2.7], "range": [8.2, 6.8, 5.8], "range_without_RPBE": [2.9, 2.5, 2.1]}}, "backward": {"rev-vdW-DF2_zero_point_change_to_the_top_eV": -0.01, "rev-vdW-DF2_prefactor_over_the_top_at_300_°C_per_s": "3.6e+12", "log10_rate_constant_per_s": {"rev-vdW-DF2": [2.9, 4.6, 5.8], "r²SCAN+rVV10": [2.1, 3.9, 5.2], "optB88-vdW": [2.8, 4.5, 5.7], "RPBE": [3.9, 5.4, 6.5], "range": [1.8, 1.5, 1.3], "range_without_RPBE": [0.8, 0.7, 0.6]}}}, "in_rev-vdW-DF2": {"apart": {"Rh(Cp)*": "Rh to 4 Rh", "Rh(cyclo[CCHCHCHCH])*": "Rh to 4 Rh; C to 2 Rh (×3); C to 1 Rh (×2)", "H*": "H to 2 Rh"}, "along_the_path": {"before": {"eV_against_the_top_on_the_structures_mesh": -0.18, "parting_C10–H11_Å": 1.16, "bonded": "Rh to 4 Rh; C to 1 Rh; C to 2 Rh (×2); H to 1 Rh"}, "top": {"eV_against_the_top_on_the_structures_mesh": 0.0, "parting_C10–H11_Å": 1.56, "bonded": "Rh to 4 Rh; C to 1 Rh; C to 2 Rh (×2); H to 1 Rh"}, "after": {"eV_against_the_top_on_the_structures_mesh": -0.53, "parting_C10–H11_Å": 2.7, "bonded": "Rh to 4 Rh; C to 1 Rh; C to 2 Rh (×2); H to 2 Rh"}}, "at_the_top": {"bonds_to_the_slab_Å": {"Rh1–Rh(s)": [2.51, 2.53, 2.58, 2.62], "C2–Rh(s)": [2.28], "C8–Rh(s)": [2.17, 2.46], "C10–Rh(s)": [2.02, 2.15], "H11–Rh(s)": [1.62]}, "own_bonds_Å": {"Rh1–C4": 2.16, "C2–C4": 1.46, "Rh1–C6": 2.21, "C4–C6": 1.43, "C6–C8": 1.48, "C2–C10": 1.44, "C8–C10": 1.5}, "bader_charge_e": -0.21, "bader_charges_e": {"Rh1": 0.11, "C2": -0.07, "C4": -0.09, "C6": -0.08, "C8": -0.15, "C10": -0.18}, "work_function_eV": {"clean": 5.37, "with_it": 4.54}, "d_band_centre_of_the_bonded_atoms_when_clean_eV": -1.69, "largest_move_of_a_slab_atom_Å": 0.27, "wavenumbers_cm-1": "764i 92 108 139 156 209 236 292 318 359 443 537 566 744 755 777 787 822 860 947 974 1006 1031 1126 1189 1266 1295 1354 1857 2642 3082 3102 3108", "structure_Å": "Rh1 0.00 0.00 1.74; C2 1.55 2.19 2.44; H3 2.61 2.30 2.66; C4 0.62 1.41 3.25; H5 0.91 0.90 4.17; C6 -0.71 1.76 2.86; H7 -1.61 1.54 3.44; C8 -0.67 2.81 1.82; H9 -1.34 3.69 2.01; C10 0.79 3.06 1.58; H11 1.23 4.55 1.73; Rh(s) -1.39 -1.19 0.03; Rh(s) -1.36 1.59 0.16; Rh(s) 1.39 -1.19 0.00; Rh(s) 1.46 1.52 0.25; Rh(s) -1.40 4.31 0.02; Rh(s) 1.39 4.34 0.13"}}, "doubts": ["Some of these results are doubtful; see the notes after them."], "notes_on_the_results": {"doubts": ["Rh(cyclo[CCHCHCHCH])* has a ring that lies on the slab, and holds its Rh by only one carbon, so it's well on the way to splitting."]}, "run_times": ["a search for a fragment's poses with the learned potential PET-MAD (91 atoms): 634 s on 16 vCPUs (AMD EPYC).", "a search for a step's saddles with the learned potential PET-MAD (91 atoms): 679 s on 16 vCPUs (Intel Xeon).", "rev-vdW-DF2 search for a saddle and its ends in our DFT code, with the learned potential PET-MAD choosing the steps (91 atoms): 990 s on 16 vCPUs (Intel Xeon).", "rev-vdW-DF2 relaxation of a slab in our DFT code (80 atoms): 67 s on 16 vCPUs (Intel Xeon).", "rev-vdW-DF2 single point on a slab in our DFT code, with a search for lower electronic states, 3 runs (80 to 91 atoms): 36 to 953 s each on 16 vCPUs (AMD EPYC, Intel Xeon).", "r²SCAN+rVV10 single point on a slab in our DFT code, with a search for lower electronic states, 2 runs (80 to 91 atoms): 157 to 387 s each on 16 vCPUs (AMD EPYC).", "optB88-vdW single point on a slab in our DFT code, with a search for lower electronic states, 2 runs (80 to 91 atoms): 126 to 129 s each on 16 vCPUs (Intel Xeon).", "RPBE single point on a slab in our DFT code, with a search for lower electronic states, 2 runs (80 to 91 atoms): 153 to 181 s each on 16 vCPUs (Intel Xeon).", "searches for saddles and their ends with a learned potential, and not DFT (91 atoms): 19 s on one shared H100.", "rev-vdW-DF2 force constants of an adsorbate by finite differences in our DFT code, 2 runs (91 atoms): 712 to 1,243 s each on 16 vCPUs (Intel Xeon)."]}